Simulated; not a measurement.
{"formula": "Hf3GaC2", "space_group": "P6_3/mmc", "property": "relaxed structure and formation energy", "method": {"name": "r²SCAN", "program": "dft", "known_error": "On alloys and other crystals with few anions or none in our tests, it missed measured formation enthalpies by 0.05 eV per atom and volumes by 1.5% on average. Its competing phases and elements may have used any of our builds. Put on one zero, their energies agreed within 0.13 meV per atom in nine of ten, but about one magnetic run in fifty ended in another state."}, "notes": ["A learned potential took the relaxation's first steps, and DFT finished it. No distortion of lower symmetry was looked for, except any that an order of spins or orbitals brings, so the crystal may be unstable against one.", "The values with spin–orbit coupling rest on a further run, with no atom moved. All the others leave it out.", "The hull is built from a list of measured and predicted phases of these elements, in the same method. Most of those were relaxed by a learned potential and then loosely by DFT, which in a few left the potential's cell as it was.", "In our tests the cohesive energies of 22 transition metals missed by 0.4 eV per atom on average, and a compound carries its elements' errors in proportion.", "The states at the Fermi level are averaged over about 0.1 eV.", "A label such as Hf1 counts that element's sites, in the structure's order.", "Our list of phases has no other structure of this formula, so none was compared."], "structure": {"cell": {"a": 3.291, "c": 19.188}, "sites": [["Hf", "2a", 0, 0, 0], ["Hf", "4f", "1/3", "2/3", 0.1334], ["Ga", "2b", 0, 0, 0.25], ["C", "4f", "1/3", "2/3", 0.5722]], "relaxed_in": "r²SCAN", "before_relaxation": {"source": "a calculated one from the Alexandria database", "space_group": "P6_3/mmc", "cell": {"a": 3.3, "c": 19.331}, "sites": [["Hf", "2a", 0, 0, 0], ["Hf", "4f", "1/3", "2/3", 0.1325], ["Ga", "2b", 0, 0, 0.25], ["C", "4f", "1/3", "2/3", 0.5718]]}}, "values": {"formation_energy_eV_per_atom": -0.954, "energy_above_hull_meV_per_atom": 0, "cohesive_energy_eV_per_atom": 7.15, "band_gap_eV": 0.0, "states_at_fermi_level_per_eV_per_atom": 0.2, "unenhanced_sommerfeld_coefficient_mJ_per_K2_per_mol_of_atoms": 0.47, "density_g_per_cm3": 11.61, "volume_Å3_per_atom": 15.0, "magnetic_order": "none", "formation_energy_with_spin_orbit_eV_per_atom": -0.955, "band_gap_with_spin_orbit_eV": 0.0, "states_at_fermi_level_with_spin_orbit_per_eV_per_atom": 0.2, "dimensions_of_bonding": 3, "is_polar": false, "nearest_neighbours_Å": {"Hf–C": 2.23, "Hf–Ga": 2.94}, "neighbours": {"Hf1": "6 C at 2.35 Å and 12 Hf (6 at 3.19 and 6 at 3.29 Å) [HfC₆ octahedron]", "Hf2": "3 C at 2.23 Å, 3 Ga at 2.94 Å and 9 Hf (3 at 3.19 and 6 at 3.29 Å)", "Ga": "6 Hf at 2.94 Å and 6 Ga at 3.29 Å [anticuboctahedron]", "C": "6 Hf (3 at 2.23 and 3 at 2.35 Å) [CHf₆ octahedron, angles 88 to 95°]"}, "lowest_mixture_of_other_formulas": [{"formula": "Hf4GaC3", "space_group": "P6_3/mmc", "share_of_atoms": 0.889, "formation_energy_eV_per_atom": -0.989, "structure_is_from": "OQMD"}, {"formula": "HfGa", "space_group": "I4_1/amd", "share_of_atoms": 0.111, "formation_energy_eV_per_atom": -0.604, "structure_is_by_analogy": true}], "energy_above_that_mixture_meV_per_atom": -8}, "notes_on_the_results": {"notes": ["Through its 6 C, Hf1 shares edges with 12 Hf, and corners with 6 Hf (Hf–C–Hf 176°). Through its 3 C, Hf2 shares edges with 3 Hf, and corners with 9 Hf (Hf–C–Hf 95 to 176°). That count leaves out Ga.", "The formation energy is relative to hcp Hf, α-Ga and graphite.", "The HfGa in the mixture lies 29 meV per atom below a measured form, which is in space group Pbcm (COD 1522450).", "The relaxed crystal is itself among the listed phases, one from Alexandria.", "No lower state came from starting with parallel spins."]}, "run_times": {"relaxation_and_ground_state": ["The learned potential PET-MAD, first guess at the structure, which DFT may not use (12 atoms): 10 s on 4 vCPUs (Intel Xeon).", "r²SCAN single point, 5 runs (12 atoms): from 13 s (242 k-points, light settings) to 21 s (675 k-points) on 4 vCPUs (AMD EPYC), summing to 83 s.", "r²SCAN relaxation (12 atoms, 242 k-points, 5 steps): 10 s on 16 vCPUs (AMD EPYC).", "r²SCAN single point with band energies (12 atoms, 288 k-points, bands at 138 k-points): 12 s on 16 vCPUs (AMD EPYC).", "r²SCAN single point with density of states (12 atoms, 162 k-points, 1,296-point k-mesh for the density of states): 26 s on 4 vCPUs (AMD EPYC).", "r²SCAN+SOC single point with density of states (12 atoms, 162 k-points, 1,296-point k-mesh for the density of states): 26 s on 16 vCPUs (AMD EPYC).", "Together these used 21 vCPU-minutes."]}}